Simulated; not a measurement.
{"formula": "Ni4RhCu3", "space_group": "P2/c", "property": "Bader charges", "method": {"name": "r²SCAN, with Bader's analysis of the density", "program": "our DFT code", "known_error": "In our tests on over 100 crystals, our DFT code's and VASP's mean charges of an element differed by 0.01 e in the median, and by about 0.3 e at most, in perchlorates, where our DFT code's match a calculation with all the electrons."}, "notes": ["A Bader charge is not an oxidation state: in a salt it's usually smaller, and in an alloy it also counts how the atoms share the space.", "Our own script averages the atoms' charges, and gives any maximum of the density on a bond between two like atoms of a non-metal or metalloid to those atoms.", "Electrons between the atoms, as in an electride, count as an atom's unless the density has a maximum there.", "The remaining notes are on the crystal's structure and ground state.", "r²SCAN can give a metal moments that are too large, or that the real one lacks, and can choose the wrong order."], "structure": {"cell": {"a": 4.355, "b": 5.071, "c": 8.36, "beta": 100.42}, "sites": [["Ni", "2e", 0, 0.1261, 0.25], ["Ni", "2f", 0.5, 0.8828, 0.25], ["Ni", "4g", 0.249, 0.1172, 0.9983], ["Rh", "2e", 0, 0.632, 0.25], ["Cu", "2f", 0.5, 0.3672, 0.25], ["Cu", "4g", 0.2558, 0.3723, 0.5003]], "relaxed_in": "r²SCAN", "starting_structure": "a calculated one from the Alexandria database"}, "values": {"mean_charges_e": {"Ni": 0.04, "Rh": -0.37, "Cu": 0.07}, "mean_basin_volumes_Å3": {"Ni": 10.9, "Rh": 14.8, "Cu": 10.8}}, "ground_state": {"method": "r²SCAN", "program": "our DFT code", "energy_above_hull_meV_per_atom": 55, "magnetic_order": "ferromagnetic"}, "run_times": {"this_property": ["Our DFT code, r²SCAN single point with Bader charges (16 atoms, 528 k-points, spin-polarised): 2.9 min on 16 vCPUs (Intel Xeon)."]}}